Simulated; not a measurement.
{"formula": "AgInTe2", "space_group": "I-42d", "property": "point defect", "of": {"defect": "Ag vacancy"}, "method": {"name": "r²SCAN+rVV10 supercell at one k-point, searched from several starting structures in PBEsol, corrected for its size, and set against HSE06's band edges", "program": "VASP 6.6.1, with our DFT code for the band edges and the permittivity, and pydefect 0.10.1 for the correction", "known_error": "This sort of defect wasn't checked systematically, but donors' levels deeper than 0.1 eV were 0.4 eV from measured ones on average, and anion vacancies' 0.6 eV; formation energies were 0.5 eV off for Schottky and Frenkel pairs, nearly all in halides, and a like calculation of neutral oxygen vacancies was 0.8 eV off."}, "notes": ["Charges from +1 to −1 were calculated, in a supercell of 48 atoms whose images lie 12.1 Å apart. There, at one mean-value k-point, away from Γ, VASP relaxed six defect structures with PBEsol, and then, with r²SCAN+rVV10, the best at each charge that the defect held. A relaxation stops, often at its first step in the second functional, once it is predicted to gain under 4 meV more in the first or 8 meV in the second, and that gain is counted. One that runs out of steps may have up to 50 meV left. The size correction (after Kumagai and Oba) uses a static permittivity of 11.9 to 12.6 by axis.", "The remaining notes are on the crystal's structure and ground state.", "r²SCAN+rVV10 puts Cu's and Ag's filled d levels too high, so such a compound's gap is typically 0.6 to 1.1 eV too narrow, and can close.", "With spin–orbit coupling a gap in r²SCAN+rVV10 is usually too narrow, so it needn't be nearer the real one than the gap without."], "values": {"host_band_gap_eV": 0.99, "stable_charges": [0, -1], "transition_levels": [{"charges": "0/-1", "above_valence_band_eV": 0.03, "below_conduction_band_eV": 0.96, "kind": "shallow acceptor"}], "formation_energy_with_fermi_level_at_valence_band_top_eV": {"0": 0.54, "-1": 0.57}, "formation_energy_with_fermi_level_in_mid_gap_eV": 0.07, "growth_for_these_energies": {"favours_the_defect": "most", "chemical_potentials_from_elements_at_0_K_eV": {"Ag": -0.22}, "in_equilibrium_with": ["elemental Te", "solid AgIn₅Te₈ from the Materials Project"]}, "opposite_growth": {"chemical_potentials_from_elements_at_0_K_eV": {"Ag": 0.0}, "in_equilibrium_with": ["elemental Ag"], "adds_to_formation_energy_eV": 0.22}}, "structure": {"cell": {"a": 6.476, "c": 12.758}, "sites": [["Ag", "4a", 0, 0, 0], ["In", "4b", 0, 0, 0.5], ["Te", "8d", 0.2457, 0.25, 0.125]], "relaxed_in": "r²SCAN+rVV10", "starting_structure": "a measured one from the Crystallography Open Database"}, "ground_state": {"method": "r²SCAN+rVV10", "program": "our DFT code", "energy_above_hull_meV_per_atom": 0, "magnetic_order": "none"}, "notes_on_the_results": {"notes": ["Aligned by the mean electrostatic potential, HSE06's valence-band top lies 0.27 eV below r²SCAN+rVV10's, and its conduction-band bottom 0.18 eV above r²SCAN+rVV10's, whose gap is 0.54 eV with the supercell's settings. These values leave out spin–orbit coupling, which narrows the ground state's gap by 0.19 eV. Unless it is said below, a deep level stays put while those edges move, so its depth changes by that edge's shift.", "The level (0/−1) is shallow: no deeper state of its hole was found by a search that began in PBEsol, and a hydrogen-like model with a calculated band mass of 0.3 free-electron masses binds it by roughly 0.028 eV.", "At a charge of −1, its 4 nearest Te (at first 2.77 Å away) move about 0.25 Å inwards.", "With the Fermi level less than 0.42 eV below the conduction-band bottom its energy is below zero, so it would form until it had pushed the Fermi level back."]}, "run_times": {"this_property": ["Our DFT code, r²SCAN single point, 2 runs (8 atoms): 7 s (32 k-points) and 9 s (147 k-points) on 4 vCPUs (Intel Xeon 6975P-C).", "Our DFT code, r²SCAN single point with band energies, 3 runs (8 atoms): from 8 s (5×5×5 k-mesh, bands at 3 k-points) to 17 s (5×5×5 k-mesh, bands at 61 k-points) on 4 vCPUs, summing to 37 s.", "Our DFT code, HSE06 single point, 2 runs (8 atoms, 75 k-points): 43 to 45 s each on 16 vCPUs (AMD EPYC).", "Our DFT code, r²SCAN DFPT Γ-point phonons, permittivity and Born charges with their ground state (8 atoms, 147 k-points, 147-point k-mesh for the density and further k-points of its own for the field's response): 68 s on 16 vCPUs (AMD EPYC).", "pydefect, finite-size charge corrections, 5 runs: 2 to 3 s each on 4 vCPUs, summing to 13 s.", "Its runs, timed or not, include those on the perfect crystal, and any on an element, but not those behind its hull of competing phases."]}}